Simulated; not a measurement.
{"material": "amorphous Nb₀.₆Zr₀.₄O₁.₆₇N₀.₄₂ on 4H-SiC", "family": "amorphous insulators on GaN and silicon carbide", "design": {"channel": "4H-SiC", "host": "Nb", "guest": "Zr", "share": 0.4, "nitrogen": 0.2}, "what": "one cell of amorphous Nb₀.₆Zr₀.₄O₁.₆₇N₀.₄₂", "formula": "Nb20Zr13N14O55", "method": "Quenched from the melt with the learned potential PET-MAD, which also gave the vibrations, and relaxed with its cell in r²SCAN (our DFT code). The gap with vibrations is from one snapshot, so its difference from the gap at rest is noisy. A gap is at Γ. It passes over one filled level for every 20 anions, and up to as many empty ones that are spread over fewer than ten atoms. The optical permittivity is from r²SCAN in VASP.", "check_against_measurements": {"summary": "Barriers for holes were compared with 18 photoemission values from three groups, mostly of simple oxides on GaN. A change of insulator within one group's values was 0.63 eV off, against 1.03 eV for predicting no change, but among the metal oxides alone it was hardly better than predicting no change. Barriers for electrons failed the same check (1.6 eV off, no better than no change), and oxynitrides, the interface's own dipole and the other properties are unchecked.", "properties": {"barrier for holes": {"bar": "missed, with an error in a change of 0.63 eV, where 0.5 was allowed and predicting no change gives 1.03", "least_change_taken_as_resolved": "0.65 eV"}}, "failed": {"barrier for electrons": "an error in a change of 1.63 eV, against a bar of 0.50 and 1.60 for predicting no change"}}, "known_limit": "Against 12 measured cases on GaN and SiC, ten of this method's conduction edges were within about 0.8 eV, as often high as low. MgO's was about 3 eV too low, and that of an oxide of Al and Ti 1.5 eV too high. So a change in the barrier for electrons between insulators was no better than predicting none.", "caveats": ["By our own rule, a cell is partly crystallised if its cations' strongest Bragg peak is over half a perfect crystal's. Glassy ones have 0.15 to 0.4 of it, and some lie between.", "The hybrid's gaps of these glasses can miss those of real films by about 2 eV either way. Silica's is 9.9 eV against a measured 8.9 (Afanas'ev and Stesmans, 2000), and MgO's barriers on GaN are 2.3 eV for holes and 0.1 for electrons, against a measured 1.2 and 2.8 (Supardan and colleagues, 2019)."], "quench_ps": 13.8, "partly_crystallised": false, "gap_ev": {"r2scan": 2.761, "hse06": 3.571, "dielectric_dependent_pbe0": 3.905, "dielectric_dependent_pbe0_with_vibrations": 3.679}, "cations": {"Nb": {"anions_around": 5.55, "median_bond_angstrom": 2.008}, "Zr": {"anions_around": 6.077, "median_bond_angstrom": 2.121}}, "largest_force_left_ev_angstrom": 0.061, "structure_from_learned_potential": {"lattice_angstrom": [[11.396, 0.0, 0.0], [0.0, 11.396, 0.0], [0.0, 0.0, 11.396]], "sites_fractional": [["Nb", 0.5431, 0.3511, 0.7801], ["O", 0.4635, 0.7093, 0.879], ["Zr", 0.1612, 0.5102, 0.0897], ["O", 0.4224, 0.7068, 0.222], ["Zr", 0.3404, 0.2832, 0.5889], ["O", 0.5784, 0.105, 0.0478], ["N", 0.4734, 0.9877, 0.8411], ["Nb", 0.9372, 0.9217, 0.5234], ["O", 0.3614, 0.6034, 0.4076], ["O", 0.6415, 0.0585, 0.4618], ["N", 0.8097, 0.5516, 0.4895], ["Nb", 0.5785, 0.8168, 0.2022], ["O", 0.7439, 0.6426, 0.729], ["N", 0.8539, 0.7735, 0.4668], ["O", 0.7648, 0.5201, 0.229], ["Nb", 0.6475, 0.4963, 0.1303], ["Zr", 0.8961, 0.3984, 0.4909], ["Nb", 0.3853, 0.5297, 0.232], ["Nb", 0.8638, 0.671, 0.6267], ["Nb", 0.1421, 0.1008, 0.7684], ["O", 0.1754, 0.756, 0.7684], ["O", 0.738, 0.0328, 0.7296], ["O", 0.8116, 0.9998, 0.9652], ["O", 0.2397, 0.0286, 0.3669], ["O", 0.866, 0.2257, 0.0316], ["O", 0.0744, 0.9778, 0.8702], ["N", 0.2227, 0.4892, 0.2581], ["O", 0.6538, 0.7084, 0.3155], ["O", 0.8685, 0.313, 0.3351], ["Nb", 0.2001, 0.6131, 0.6835], ["N", 0.9025, 0.8369, 0.6684], ["O", 0.6883, 0.8205, 0.8699], ["Zr", 0.2553, 0.1155, 0.2135], ["Nb", 0.5202, 0.2451, 0.1422], ["O", 0.1551, 0.5204, 0.8255], ["O", 0.0583, 0.4234, 0.4261], ["O", 0.7109, 0.5032, 0.9621], ["Nb", 0.3418, 0.769, 0.3851], ["Nb", 0.3153, 0.2721, 0.9322], ["O", 0.6792, 0.3271, 0.0865], ["Nb", 0.7889, 0.346, 0.9369], ["O", 0.2592, 0.9808, 0.715], ["N", 0.3728, 0.1809, 0.0722], ["Nb", 0.8073, 0.658, 0.3594], ["O", 0.9528, 0.7845, 0.8986], ["O", 0.4205, 0.175, 0.2802], ["N", 0.4054, 0.1104, 0.519], ["O", 0.3532, 0.6508, 0.6817], ["Zr", 0.7495, 0.0735, 0.1004], ["Zr", 0.8981, 0.9347, 0.8288], ["O", 0.6301, 0.1676, 0.2642], ["O", 0.8643, 0.0728, 0.516], ["N", 0.4866, 0.8772, 0.0749], ["O", 0.3633, 0.3151, 0.7732], ["O", 0.9819, 0.9223, 0.3508], ["Zr", 0.3746, 0.7221, 0.0336], ["O", 0.2163, 0.4357, 0.6161], ["O", 0.9467, 0.6838, 0.2588], ["O", 0.5561, 0.5072, 0.7809], ["Zr", 0.8199, 0.1839, 0.6702], ["Nb", 0.4069, 0.0061, 0.0005], ["N", 0.5155, 0.4133, 0.2106], ["N", 0.2032, 0.7836, 0.3096], ["O", 0.2632, 0.1154, 0.8949], ["O", 0.5341, 0.836, 0.6707], ["O", 0.273, 0.9809, 0.1102], ["O", 0.199, 0.1653, 0.6169], ["O", 0.0053, 0.4359, 0.1279], ["Zr", 0.1126, 0.8175, 0.9453], ["O", 0.9653, 0.0993, 0.737], ["Nb", 0.2591, 0.0026, 0.532], ["Nb", 0.2072, 0.4863, 0.4394], ["O", 0.3018, 0.8599, 0.9266], ["Nb", 0.611, 0.9298, 0.7747], ["N", 0.7105, 0.2833, 0.8029], ["Nb", 0.041, 0.4092, 0.7702], ["O", 0.1835, 0.687, 0.0471], ["O", 0.6019, 0.6599, 0.0776], ["O", 0.4857, 0.3222, 0.951], ["Zr", 0.6302, 0.6494, 0.8749], ["O", 0.3232, 0.3618, 0.4357], ["O", 0.0475, 0.8816, 0.1055], ["Zr", 0.36, 0.8283, 0.7458], ["O", 0.9878, 0.5623, 0.668], ["O", 0.4777, 0.9013, 0.3304], ["O", 0.109, 0.2028, 0.2001], ["N", 0.9279, 0.4159, 0.8823], ["O", 0.6998, 0.921, 0.1915], ["O", 0.2087, 0.3592, 0.0107], ["N", 0.3319, 0.853, 0.5353], ["Nb", 0.0485, 0.8158, 0.251], ["O", 0.9479, 0.3227, 0.647], ["O", 0.5174, 0.3131, 0.6238], ["Nb", 0.4975, 0.066, 0.3922], ["O", 0.8614, 0.1133, 0.2351], ["O", 0.0929, 0.9535, 0.5546], ["N", 0.3555, 0.5443, 0.0726], ["Zr", 0.7704, 0.1611, 0.3799], ["O", 0.163, 0.6329, 0.519], ["O", 0.1263, 0.2672, 0.8115], ["Zr", 0.9589, 0.2791, 0.1821], ["O", 0.7623, 0.2737, 0.5272]]}, "structure_after_r2scan": {"lattice_angstrom": [[11.402, -0.135, 0.134], [-0.135, 11.302, 0.052], [0.134, 0.052, 11.476]], "sites_fractional": [["Nb", 0.5475, 0.3506, 0.7852], ["O", 0.4724, 0.7083, 0.8842], ["Zr", 0.1607, 0.5054, 0.0955], ["O", 0.4141, 0.7135, 0.2129], ["Zr", 0.3464, 0.2915, 0.5926], ["O", 0.5761, 0.1066, 0.0495], ["N", 0.4743, 0.988, 0.8359], ["Nb", 0.9364, 0.9271, 0.5156], ["O", 0.3593, 0.617, 0.402], ["O", 0.626, 0.0517, 0.4557], ["N", 0.8177, 0.5526, 0.4929], ["Nb", 0.5789, 0.8113, 0.1981], ["O", 0.7509, 0.6476, 0.7293], ["N", 0.8411, 0.7829, 0.4662], ["O", 0.7635, 0.5141, 0.2407], ["Nb", 0.6534, 0.4964, 0.1359], ["Zr", 0.9001, 0.3963, 0.4884], ["Nb", 0.3839, 0.5352, 0.2312], ["Nb", 0.8695, 0.6711, 0.6246], ["Nb", 0.1391, 0.1018, 0.7696], ["O", 0.1733, 0.7572, 0.7678], ["O", 0.7418, 0.0281, 0.7254], ["O", 0.816, 0.0035, 0.9631], ["O", 0.2894, 0.0066, 0.3615], ["O", 0.8648, 0.2259, 0.0352], ["O", 0.0698, 0.9745, 0.8697], ["N", 0.2235, 0.488, 0.2622], ["O", 0.6435, 0.7006, 0.3138], ["O", 0.8724, 0.3069, 0.3386], ["Nb", 0.1998, 0.6152, 0.6856], ["N", 0.9237, 0.8382, 0.6598], ["O", 0.6977, 0.8243, 0.8635], ["Zr", 0.2554, 0.1031, 0.2113], ["Nb", 0.5141, 0.2486, 0.1413], ["O", 0.1558, 0.5198, 0.8269], ["O", 0.0646, 0.4245, 0.4304], ["O", 0.7191, 0.5046, 0.9675], ["Nb", 0.3369, 0.7854, 0.3814], ["Nb", 0.3108, 0.2692, 0.9327], ["O", 0.6784, 0.3263, 0.0903], ["Nb", 0.79, 0.346, 0.9403], ["O", 0.2532, 0.9803, 0.7117], ["N", 0.3679, 0.1761, 0.0716], ["Nb", 0.7975, 0.6607, 0.3656], ["O", 0.9477, 0.7781, 0.8977], ["O", 0.408, 0.1873, 0.2774], ["N", 0.4024, 0.1251, 0.517], ["O", 0.3544, 0.652, 0.6872], ["Zr", 0.746, 0.0742, 0.096], ["Zr", 0.8945, 0.9281, 0.8273], ["O", 0.6149, 0.1696, 0.2698], ["O", 0.856, 0.0719, 0.5141], ["N", 0.4921, 0.8763, 0.0668], ["O", 0.3655, 0.3169, 0.7766], ["O", 0.9822, 0.924, 0.3427], ["Zr", 0.3698, 0.7242, 0.031], ["O", 0.2125, 0.4379, 0.6193], ["O", 0.9358, 0.6835, 0.2634], ["O", 0.5654, 0.5081, 0.7886], ["Zr", 0.8205, 0.1859, 0.6726], ["Nb", 0.4113, 0.0031, 0.9986], ["N", 0.5121, 0.4155, 0.2063], ["N", 0.1949, 0.7827, 0.3106], ["O", 0.2608, 0.1117, 0.8935], ["O", 0.5344, 0.8324, 0.6684], ["O", 0.2786, 0.9675, 0.1108], ["O", 0.202, 0.1694, 0.6207], ["O", 0.0046, 0.4276, 0.1349], ["Zr", 0.1082, 0.813, 0.9429], ["O", 0.9665, 0.0978, 0.734], ["Nb", 0.2613, 0.009, 0.535], ["Nb", 0.2128, 0.494, 0.4432], ["O", 0.3011, 0.8576, 0.9227], ["Nb", 0.6109, 0.9272, 0.7697], ["N", 0.7117, 0.2804, 0.808], ["Nb", 0.0442, 0.4084, 0.768], ["O", 0.1771, 0.6826, 0.0457], ["O", 0.6113, 0.6598, 0.0805], ["O", 0.4829, 0.3204, 0.9531], ["Zr", 0.6366, 0.6503, 0.8804], ["O", 0.336, 0.3796, 0.4439], ["O", 0.0469, 0.879, 0.101], ["Zr", 0.3592, 0.8318, 0.7416], ["O", 0.9905, 0.5645, 0.6717], ["O", 0.4823, 0.8981, 0.3222], ["O", 0.1052, 0.1833, 0.2095], ["N", 0.932, 0.4117, 0.8827], ["O", 0.7016, 0.9165, 0.1839], ["O", 0.2062, 0.3544, 0.0156], ["N", 0.328, 0.8548, 0.5398], ["Nb", 0.0446, 0.8132, 0.247], ["O", 0.9509, 0.3225, 0.6447], ["O", 0.5229, 0.3188, 0.6297], ["Nb", 0.4838, 0.0705, 0.3831], ["O", 0.846, 0.1114, 0.2375], ["O", 0.095, 0.978, 0.527], ["N", 0.3545, 0.5437, 0.0733], ["Zr", 0.7572, 0.1594, 0.3844], ["O", 0.1661, 0.6376, 0.5229], ["O", 0.1275, 0.2661, 0.8166], ["Zr", 0.9597, 0.2668, 0.1867], ["O", 0.7605, 0.2719, 0.5313]]}, "run_times": ["r²SCAN and HSE06 on the channel's crystal in our DFT code (8 atoms): 8 s on 16 vCPUs (Intel Xeon).", "melt, quench and vibrations of the glass with PET-MAD, 6 runs (102 atoms): 4,141 to 4,294 s each on 4 vCPUs (AMD EPYC).", "r²SCAN relaxation of the glass in our DFT code, 6 runs (102 atoms): 240 to 1,020 s each on 16 vCPUs (Intel Xeon).", "levels of the glass in our DFT code, once with HSE06 and twice with dielectric-dependent PBE0, 6 runs (102 atoms): 253 to 1,214 s each on 16 vCPUs (AMD EPYC, Intel Xeon).", "melt and quench of the insulator on the channel with PET-MAD, 10 runs (272 atoms): 1,066 to 2,393 s each on 16 vCPUs (AMD EPYC, Intel Xeon).", "r²SCAN relaxation of the stack in our DFT code, 10 runs (368 atoms): 177 to 637 s each on 16 vCPUs (AMD EPYC, Intel Xeon)."]}